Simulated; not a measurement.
{"formula": "GaAlAs2", "space_group": "P-4m2", "property": "a dopant's or impurity's charge states, levels and formation energy", "of": {"defect": "Te on As's site"}, "series": ["Guests on As's site in GaAlAs2 (P-4m2)", "Te on As's site in different crystals"], "results": {"r²SCAN": {"method": {"name": "r²SCAN supercell at one k-point, searched from several starting structures in PBEsol, corrected for its size, and set against HSE06's band edges, with the energies of the states that are stable or nearly so from a larger supercell of 96 atoms at four k-points", "program": "VASP 6.6.1 for the supercells and the alignment of the band edges, and our DFT code for the host's permittivities, gap in HSE06 and competing phases, with our own scripts for the search, the relaxations and the size correction", "known_error": "As it's run here, 16 levels of single donors were 0.12 eV from measured ones on average, or 39% of their mean depth. It gave no value for 4 more, which may be the harder ones. The tests of the method as it's run here weren't blind: the calculation, and our rules for which values count, were refined after results on those cases had been seen, though nothing was fitted to them. With earlier builds and no larger supercell, a blind test missed our pass mark on 20 donors, whose depths were 0.15 eV from measured ones on average (75% of the mean depth). Formation energies were checked only for 8 interstitial 3d metals in Si, and were 0.43 eV (16%) from measured ones on average, and mostly too low.", "formation_energies": "They are VASP's, all lowered by 0.01 eV, which is our DFT code's difference from it on single points at a charge of +1, each with its own elements. That is because VASP's PAW files here are lighter."}, "values": {"host_band_gap_in_HSE06_eV": 1.85, "stable_charges": [1, 0], "transition_levels": [{"charges": "+1/0", "rests_on": "a hydrogen-like model with r²SCAN's band mass", "above_valence_band_eV": 1.83, "below_conduction_band_eV": 0.02, "kind": "shallow donor"}], "formation_energy_with_fermi_level_at_valence_band_top_eV": {"+1": -0.43, "0": 1.4, "-1": 3.39}, "formation_energy_with_fermi_level_in_mid_gap_eV": 0.49, "growth_for_these_energies": {"favours_the_defect": "most", "chemical_potentials_from_elements_at_0_K_eV": {"Te": -0.34, "As": -0.36}, "in_equilibrium_with": ["solid GaAs from the Materials Project", "solid GaTe from the Materials Project"]}}, "bader_charges": {"method": "Bader's partition of r²SCAN's density in our DFT code, on VASP's structures and spins, in units of e. They are usually much smaller than formal charges.", "by_the_cell's_charge": {"+1": {"guest": -1.04, "atom_that_it_replaces": -1.45, "nearest_neighbours": [{"element": "Ga", "count": 2, "mean_charge": 0.77, "in_the_perfect_crystal": 0.79}, {"element": "Al", "count": 2, "mean_charge": 2.1, "in_the_perfect_crystal": 2.11}]}}}, "second_code": {"method": "Our DFT code repeated the stable states in r²SCAN as single points on VASP's structures and spins, with its own PAW files and its own energies of the elements. It then searched each for a lower electronic state, with the spin free and the atoms held. The structures, the band edges, any change in a larger supercell and any hydrogen-like estimate are taken from the first calculation, so those aren't checked.", "formation_energy_from_the_elements_in_mid_gap": {"VASP_eV": 0.52, "dft_eV": 0.5, "difference_as_percent": -2.1}, "search_by_charge": {"+1": "It found no state more than 0.05 eV lower."}}}, "HSE06": {"method": {"name": "HSE06 supercell at one k-point, with the atoms relaxed from where r²SCAN left them after a search in PBEsol, and corrected for its size, with r²SCAN's changes of energy in a larger supercell of 96 atoms at four k-points", "program": "Our DFT code, after the semilocal runs in VASP 6.6.1, with our own scripts for the search, the relaxations and the size correction", "known_error": "As it's run here, 19 levels of single donors were 0.10 eV from measured ones on average, or 32% of their mean depth. It gave no value for 1 more, which may be the harder ones. The tests of the method as it's run here weren't blind: the calculation, and our rules for which values count, were refined after results on those cases had been seen, though nothing was fitted to them. With an earlier build of VASP, no larger supercell and the atoms held, a blind test missed our pass mark on 20 donors, whose depths were 0.13 eV from measured ones on average (59% of the mean depth)."}, "values": {"host_band_gap_eV": 1.85, "stable_charges": [1, 0], "transition_levels": [{"charges": "+1/0", "rests_on": "a hydrogen-like model with r²SCAN's band mass", "above_valence_band_eV": 1.83, "below_conduction_band_eV": 0.02, "kind": "shallow donor"}]}}, "DD-RSH-CAM": {"method": {"name": "DD-RSH-CAM supercell at one k-point, with the atoms relaxed from where r²SCAN left them after a search in PBEsol, and corrected for its size, with r²SCAN's changes of energy in a larger supercell of 96 atoms at four k-points", "program": "Our DFT code, after the semilocal runs in VASP 6.6.1, with our own scripts for the search, the relaxations and the size correction", "known_error": "As it's run here, 20 levels of single donors were 0.15 eV from measured ones on average, or 50% of their mean depth, and mostly too deep. The tests of the method as it's run here weren't blind: the calculation, and our rules for which values count, were refined after results on those cases had been seen, though nothing was fitted to them. With an earlier build of VASP, no larger supercell and the atoms held, a blind test missed our pass mark on 17 donors, whose depths were 0.19 eV from measured ones on average (79% of the mean depth)."}, "values": {"host_band_gap_eV": 2.01, "stable_charges": [1, 0], "transition_levels": [{"charges": "+1/0", "rests_on": "a hydrogen-like model with r²SCAN's band mass", "above_valence_band_eV": 2.0, "below_conduction_band_eV": 0.02, "kind": "shallow donor"}]}}}, "agreement": "The functionals r²SCAN, HSE06 and DD-RSH-CAM agree that this defect can turn positive (a donor level), and that it is stable at a charge of +1 and 0. A level counts here however deep it is, and needn't dope the crystal. The one level that can be compared is (+1/0): r²SCAN, HSE06 and DD-RSH-CAM make it shallow by the same hydrogen-like model, and differ by 1% of the gap. These results aren't independent: the hybrids start from r²SCAN's structures and spins, or from each other's, and try no other charge, and r²SCAN takes HSE06's band edges.", "formation_energy_from_the_elements_in_mid_gap": {"about": "The guest comes from its element at 0 K, and any atom that it replaces returns to its own, so no compound limits their chemical potentials. The Fermi level is in the middle of HSE06's gap, and each method has its own lowest charge there. The elements have r²SCAN's structures and magnetic orders in each method, but for weak moments and moves worth under 0.05 eV, and any change that r²SCAN found in a larger supercell is added in each. Unless it's noted otherwise, the r²SCAN and rev-vdW-DF2 values are VASP's, shifted by our DFT code's difference from it on single points in r²SCAN. The HSE06 value comes from the same code and supercells as its levels, with no dispersion forces. The rev-vdW-DF2 value comes from single points in VASP on r²SCAN's structures and spins, at each charge within 0.5 eV of the lowest in r²SCAN. HSE06's and rev-vdW-DF2's formation energies haven't been checked against measurements.", "r²SCAN": {"program": "VASP, shifted towards our DFT code", "charge": 1, "energy_eV": 0.5}, "HSE06": {"program": "our DFT code", "charge": 1, "energy_eV": 0.42, "by_charge_with_fermi_level_at_valence_band_top_eV": {"+1": -0.5}}, "rev-vdW-DF2": {"program": "VASP, shifted towards our DFT code", "charge": 1, "energy_eV": 0.58}, "agreement": {"on_the_sign": "they agree", "spread_eV": 0.16, "spread_as_percent_of_the_mean_size": 32}}, "explaining_quantities": {"about": "These are for the first supercell, and the charges that came out stable, except those whose energy is only an estimate. Each functional relaxes from the last one's structure, and stops once it's predicted to gain under 8 meV more (16 in r²SCAN, after its first step), so distances may be a few hundredths of an Å off its own minimum, or still the last one's. One k-point can split bonds that should be equal, by as much as 6% for a soft centre in a narrow gap, and so a splitting of that size doesn't show a real distortion. A guest's move off its site may be false too. Orbitals are Kohn–Sham ones at the supercell's one k-point, which misses the band edges, and count from that functional's own valence-band top with no correction for the cell's charge, so they aren't transition levels. The nearest atoms needn't all be bonded.", "host_band_edges_on_r²SCAN's_structure_with_the_mean_potentials_aligned": {"r²SCAN": {"valence_band_top_eV": 0.0, "conduction_band_bottom_eV": 1.45}, "HSE06": {"valence_band_top_eV": -0.2, "conduction_band_bottom_eV": 1.65}}, "host_static_permittivity_in_r²SCAN_principal_values": [11.8, 11.8, 11.8], "r²SCAN": {"moments_and_shares": "within VASP's atomic spheres", "nearest_atoms_of_the_replaced_atom_Å": {"Al": [2.46, 2.45], "Ga": [2.46, 2.46]}, "by_charge": {"+1": {"no_atom_moved_in_this_functional": true, "nearest_atoms_Å": {"Al": [2.67, 2.67], "Ga": [2.69, 2.69]}, "guest_off_its_site_Å": 0.02, "largest_move_of_a_host_atom_Å": 0.25, "the_cell's_moment_μB": 0, "highest_filled_orbital": {"eV": -0.22, "percent_on_the_guest": 3}, "lowest_empty_orbital": {"eV": 2.06, "percent_on_the_guest": 5}}}}, "HSE06": {"moments_and_shares": "Hirshfeld's and Voronoi's, in our DFT code", "nearest_atoms_of_the_replaced_atom_Å": {"Al": [2.46, 2.45], "Ga": [2.46, 2.46]}, "by_charge": {"+1": {"no_atom_moved_in_this_functional": true, "nearest_atoms_Å": {"Al": [2.67, 2.67], "Ga": [2.69, 2.69]}, "guest_off_its_site_Å": 0.02, "largest_move_of_a_host_atom_Å": 0.25, "the_cell's_moment_μB": 0, "highest_filled_orbital": {"eV": -0.25, "percent_on_the_guest": 2}, "lowest_empty_orbital": {"eV": 2.41, "percent_on_the_guest": 3}}}}, "DD-RSH-CAM": {"moments_and_shares": "Hirshfeld's and Voronoi's, in our DFT code", "nearest_atoms_of_the_replaced_atom_Å": {"Al": [2.45, 2.45], "Ga": [2.46, 2.46]}, "by_charge": {"+1": {"no_atom_moved_in_this_functional": true, "nearest_atoms_Å": {"Al": [2.66, 2.66], "Ga": [2.69, 2.7]}, "guest_off_its_site_Å": 0.02, "largest_move_of_a_host_atom_Å": 0.25, "the_cell's_moment_μB": 0, "highest_filled_orbital": {"eV": -0.25, "percent_on_the_guest": 2}, "lowest_empty_orbital": {"eV": 2.48, "percent_on_the_guest": 3}}}}}, "structure": {"host": {"relaxed_in": "r²SCAN", "relaxed_by": "our DFT code", "cell": {"a": 4.014, "c": 5.669}, "sites": [["Ga", "1a", 0, 0, 0], ["Al", "1c", 0.5, 0.5, 0.5], ["As", "2g", 0, 0.5, 0.2507]], "starting_structure": "an ordered model of a disordered alloy, made by putting other elements into a structure from the Materials Project or the Crystallography Open Database and relaxing it with the learned potential PET-OMat"}, "defect_in_r²SCAN": {"supercell_vectors_Å": [[-4.014, -8.028, -5.669], [4.014, -8.028, 5.669], [-8.028, 4.014, 5.669]], "the_16_nearest_atoms_from_the_guest_by_charge_Å": {"+1": [["Al", -2.17, 0.0, 1.55], ["Al", 2.17, 0.01, 1.55], ["Ga", 0.0, 2.2, -1.55], ["Ga", 0.0, -2.2, -1.56], ["As", 0.0, -4.03, 0.03], ["As", -4.03, 0.0, -0.02], ["As", -0.01, 4.04, 0.03], ["As", 2.05, -2.01, -2.85], ["As", 4.05, 0.02, 0.01], ["As", -2.01, -2.03, 2.87], ["As", 2.02, -2.02, 2.87], ["As", -2.04, 2.02, -2.86], ["As", -2.01, 2.04, 2.87], ["As", 2.05, 2.02, -2.86], ["As", -2.05, -2.02, -2.87], ["As", 2.02, 2.04, 2.87]]}}}, "notes": {"on all the methods": ["Charges from +1 to −1 were calculated, in a supercell of 48 atoms whose images lie 10.6 Å apart. There, at one mean-value k-point, away from Γ, VASP relaxed 47 defect structures with PBEsol, and then, with r²SCAN, the best at each charge that the defect held. A relaxation stops, often at its first step in the second functional, once it is predicted to gain under 4 meV more in the first or 8 meV in the second (16 after its first step), and that gain is counted. One that runs out of steps may have up to 50 meV left. The size correction (after Kumagai and Oba) uses a static permittivity of 11.8. Of the structures in PBEsol, 28 began from random distortions, at charges of +1, 0 and −1, and 18 of these came to no usable end. Where PBEsol left other forms near the best there, the lowest few were relaxed in r²SCAN too. Last, four in PBEsol began from the best structure of a nearby charge. That stage found no clearly lower state that is counted.", "Only the nearest neighbours are listed, so longer bonds may be left out.", "Every value leaves out spin–orbit coupling, which in r²SCAN narrows the host's gap by 0.10 eV (7%).", "The host was relaxed with its symmetry kept. On a coarser k-mesh that both codes took, VASP's gap with the supercell's PAW files differs from our DFT code's in HSE06 by −0.003 eV (−0.2%), and in DD-RSH-CAM by −0.003 eV (−0.2%).", "DD-RSH-CAM's share of exact exchange comes from the electronic permittivity in r²SCAN, and wasn't made self-consistent. Fitted to the screening in the random-phase approximation on r²SCAN's bands, its inverse range is 1.20 Å⁻¹.", "The search can still miss a lower structure. In 91 settled defects of a random sample, twelve further random starting structures at each charge that they held lowered the least energy at some Fermi level by over 0.1 eV in 11, in r²SCAN's first supercell. The median of those falls was 0.4 eV (17% of the gap), and the largest 1.9 eV. Counting unstable charges too, 27 of 424 states fell by over 0.1 eV. This record's values include no such further random structures.", "To scale any error here, 0.1 eV is 5.4% of this crystal's gap in HSE06. The tests and other runs of ours that the methods' notes cite mostly used earlier builds of the programs."], "on r²SCAN": ["Aligned by the mean electrostatic potential, HSE06's valence-band top lies 0.20 eV below r²SCAN's, and its conduction-band bottom 0.19 eV above r²SCAN's, whose gap is 1.45 eV with the supercell's settings. Unless it is said below, a deep level stays put while those edges move, so its depth changes by that edge's shift.", "With r²SCAN, VASP also relaxed the states that are stable or nearly so in a larger supercell, of 96 atoms whose images lie 13.9 Å apart, and corrected them likewise. That changed their energies by −0.01 eV at +1 and 0.00 eV at −1. In that cell they and the perfect crystal were last relaxed with four k-points in place of one, which by itself changed their energies by up to 0.05 eV. One more state was run in that cell, but at a charge of 0 in a form that isn't r²SCAN's stable one, a carrier that was held in the first cell didn't stay localised there by our test, which can be too strict, so its energy is less sure. The results include those changes, while the structures are the first cell's. Any other charge takes the change of the nearest one that was repeated. Counting from the valence-band top, the first cell alone gave (+1/0) shallow, about 0.017 eV from the conduction-band bottom by a hydrogen-like model.", "The level (+1/0) is shallow: no deeper state of its electron was found by a search that began in PBEsol, and a hydrogen-like model with a calculated band mass of 0.17 free-electron masses binds it by roughly 0.017 eV. No negative state was found to be stable in the gap (though the crossing (+1/−1) lies only 0.07 eV inside the conduction band).", "At a charge of +1, it has 2 Al at 2.67 Å and 2 Ga at 2.69 Å, where As had 2 Al at 2.45 Å and 2 Ga at 2.46 Å.", "At a charge of −1 it or the atoms near it can rearrange, but the best such structure that was found misses being stable by 0.15 eV where it comes nearest: it has 2 Al at 2.62 Å and 1 Ga at 2.64 Å, where As had 2 Al at 2.45 Å and 2 Ga at 2.46 Å (of which 1 Ga is now 3.81 Å away), and one Ga atom has moved 1.5 Å away from the defect's site.", "These energies put the crystal 4 meV per atom above its competing phases of other formulas, which is within the functional's error, so it is taken as level with them, which narrows the chemical potentials' range or fixes them.", "With the Fermi level less than 0.43 eV above the valence-band top its energy is below zero, so it would form until it had pushed the Fermi level back.", "The chemical potentials rest on energies at 0 K in r²SCAN, by our DFT code, of the elements, the host and any competing phases, each relaxed within its symmetry and searched for lower magnetic states in small cells. Those phases were picked from lists of known and predicted crystals by earlier calculations and learned potentials' estimates, so one may have been missed. Unmeasured cells that seem to be only the host with a little of the guest weren't counted.", "The formation energy depends only on the difference between the two chemical potentials, and other pairs may give the same."], "on HSE06": ["Our DFT code then relaxed the perfect cell and four of the defect's structures in HSE06, on the same lattice. The perfect cell's atoms hardly moved. The valence-band top and the gap of 1.85 eV are HSE06's by our DFT code for the crystal's own cell, whose atoms were relaxed likewise, but on a k-mesh and with its symmetry kept. That hardly changed the gap.", "At each structure's end our DFT code searched for a lower electronic state, with the net spin free. The atoms were held in that search, so it can miss a state that is lower only once they have moved. For the states that count it found none more than 0.03 eV lower.", "With r²SCAN, VASP also relaxed the states that are stable or nearly so in a larger supercell, of 96 atoms whose images lie 13.9 Å apart, and corrected them likewise. That changed their energies by −0.01 eV at +1 and 0.00 eV at −1. In that cell they and the perfect crystal were last relaxed with four k-points in place of one, which by itself changed their energies by up to 0.05 eV. One more state was run in that cell, but at a charge of 0 in a form that isn't r²SCAN's stable one, a carrier that was held in the first cell didn't stay localised there by our test, which can be too strict, so its energy is less sure. HSE06 wasn't run in that cell, and its energies at those charges are given the same changes. Any other charge takes the change of the nearest one that was repeated.", "As the Fermi level rises through the gap, the defect's charge goes from +1 to 0. (+1/0) is shallow: no deeper state of its electron was found, and a hydrogen-like model with a calculated band mass of 0.17 free-electron masses binds it by roughly 0.017 eV. No negative state was found to be stable in the gap (though the crossing (+1/−1) lies only 0.11 eV inside the conduction band).", "Counting from the valence-band top, the study from r²SCAN's energies, in the same gap, has (+1/0) shallow, about 0.017 eV from the conduction-band bottom by a hydrogen-like model.", "At a charge of +1, it has 2 Al at 2.67 Å and 2 Ga at 2.69 Å, where As had 2 Al at 2.45 Å and 2 Ga at 2.46 Å.", "At a charge of −1 it can rearrange, but the best such structure that was found misses being stable by 0.24 eV where it comes nearest: it has 2 Al at 2.63 Å and 1 Ga at 2.64 Å, where As had 2 Al at 2.45 Å and 2 Ga at 2.46 Å (of which 1 Ga is now 3.71 Å away), and one Ga atom has moved 1.5 Å away from the defect's site.", "The defect's own relaxation in HSE06 gained 0.00 eV at +1, 0.00 eV at 0 and 0.02 eV at −1.", "These further numbers aren't settled. Another state at a charge of 0 isn't counted, since some of the charge is in a band. If it is counted, then by HSE06's own states, at +1, 0 and −1, (+1/0) lies 0.31 eV inside the conduction band. The energy of so spread an electron depends on the cell. At its one k-point, the perfect crystal's lowest empty level lies 0.64 eV above the conduction-band bottom, and the electron gains up to 0.12 eV by exchange with itself.", "A shallow level's depth isn't the hybrid's own, since the model takes the mass and permittivity that the study in r²SCAN used."], "on DD-RSH-CAM": ["Our DFT code then relaxed the perfect cell and four of the defect's structures in DD-RSH-CAM, on the same lattice. The perfect cell's atoms moved by up to 0.01 Å, which gained 0.01 eV, and the defect's structures were given the same moves beforehand. The valence-band top and the gap of 2.01 eV are DD-RSH-CAM's by our DFT code for the crystal's own cell, whose atoms were relaxed likewise, but on a k-mesh and with its symmetry kept. That narrowed the gap by 0.01 eV. DD-RSH-CAM's share of exact exchange falls from 100% at short range to 10% at long range, which is the inverse of the crystal's electronic permittivity, and is half way between at 0.4 Å.", "At each structure's end our DFT code searched for a lower electronic state, with the net spin free. The atoms were held in that search, so it can miss a state that is lower only once they have moved. For the states that count it found none more than 0.03 eV lower.", "With r²SCAN, VASP also relaxed the states that are stable or nearly so in a larger supercell, of 96 atoms whose images lie 13.9 Å apart, and corrected them likewise. That changed their energies by −0.01 eV at +1 and 0.00 eV at −1. In that cell they and the perfect crystal were last relaxed with four k-points in place of one, which by itself changed their energies by up to 0.05 eV. One more state was run in that cell, but at a charge of 0 in a form that isn't r²SCAN's stable one, a carrier that was held in the first cell didn't stay localised there by our test, which can be too strict, so its energy is less sure. DD-RSH-CAM wasn't run in that cell, and its energies at those charges are given the same changes. Any other charge takes the change of the nearest one that was repeated.", "As the Fermi level rises through the gap, the defect's charge goes from +1 to 0. (+1/0) is shallow: no deeper state of its electron was found, and a hydrogen-like model with a calculated band mass of 0.17 free-electron masses binds it by roughly 0.017 eV. No negative state was found to be stable in the gap (though −1 misses by only 0.02 eV).", "Counting from the valence-band top, the study from r²SCAN's energies, in HSE06's gap of 1.8 eV, has (+1/0) shallow, about 0.017 eV from the conduction-band bottom by a hydrogen-like model.", "At a charge of +1, it has 2 Al at 2.66 Å and 2 Ga at 2.70 Å, where As had 2 Al at 2.45 Å and 2 Ga at 2.46 Å.", "At a charge of −1 it can rearrange, but the best such structure that was found misses being stable by 0.02 eV where it comes nearest: it has 2 Al at 2.62 Å and 1 Ga at 2.65 Å, where As had 2 Al at 2.45 Å and 2 Ga at 2.46 Å (of which 1 Ga is now 3.68 Å away), and one Ga atom has moved 1.5 Å away from the defect's site.", "The defect's own relaxation in DD-RSH-CAM gained 0.00 eV at +1, 0.01 eV at 0 and 0.03 eV at −1.", "These further numbers aren't settled. Another state at a charge of 0 isn't counted, since some of the charge is in a band. If it is counted, then by DD-RSH-CAM's own states, at +1, 0 and −1, (+1/0) lies 0.14 eV inside the conduction band. The energy of so spread an electron depends on the cell. At its one k-point, the perfect crystal's lowest empty level lies 0.54 eV above the conduction-band bottom, and the electron gains up to 0.19 eV by exchange with itself.", "A shallow level's depth isn't the hybrid's own, since the model takes the mass and permittivity that the study in r²SCAN used."]}, "run_times": ["HSE06 single point, with a search for lower states, in our DFT code (48 atoms): 100 s on 8 vCPUs (AMD EPYC).", "HSE06 relaxation, with a search for lower states, in our DFT code, 5 runs (48 atoms): 65 to 234 s each on 8 vCPUs (AMD EPYC).", "HSE06 band edges of the host in our DFT code (4 atoms): 5 s on 16 vCPUs (AMD EPYC).", "HSE06 relaxation of the host's own cell in our DFT code (4 atoms): 9 s on 8 vCPUs (AMD EPYC).", "HSE06 band edges of the host in our DFT code (4 atoms): 15 s on 8 vCPUs (Intel Xeon).", "DD-RSH-CAM single point, with a search for lower states, in our DFT code (48 atoms): 183 s on 8 vCPUs (AMD EPYC).", "DD-RSH-CAM relaxation, with a search for lower states, in our DFT code, 5 runs (48 atoms): 120 to 351 s each on 8 vCPUs (AMD EPYC).", "DD-RSH-CAM band edges of the host in our DFT code (4 atoms): 6 s on 16 vCPUs (AMD EPYC).", "DD-RSH-CAM relaxation of the host's own cell in our DFT code (4 atoms): 11 s on 8 vCPUs (AMD EPYC).", "DD-RSH-CAM band edges of the host in our DFT code (4 atoms): 22 s on 8 vCPUs (Intel Xeon).", "HSE06 single point of a reference in our DFT code, 2 runs (2 to 3 atoms): 22 to 28 s each on 8 vCPUs (AMD EPYC).", "r²SCAN single point, with a search for lower states, in our DFT code, 2 runs (48 atoms): 27 to 30 s each on 8 vCPUs (AMD EPYC).", "r²SCAN single point of a reference in our DFT code, 2 runs (2 to 3 atoms): 5 to 6 s each on 8 vCPUs (AMD EPYC)."]}